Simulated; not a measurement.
{"formula": "Ag2GeTe3", "space_group": "Cmc2_1", "property": "surface energy and band edges", "of": {"face": "(0 0 1)", "terminations": ["half a plane of Te, with 2 Te at 0.22 Å beneath it as cut", "half a plane of Te, with 2 Ag at 2.53 Å beneath it as cut"]}, "method": {"name": "r²SCAN+rVV10 on a slab", "program": "dft"}, "notes": ["The cut leaves half of one plane on each side, and a face that ends in a whole plane can have very different values.", "The cut breaks 5.9 Ag–Te (2.75 to 2.77 Å) and 2.0 Ge–Te (2.65 to 2.71 Å) bonds per nm², for the two new faces together.", "The slab's two sides differ, so its energy and stress are their means, and any pair of numbers is in the order of the terminations.", "The slab is bare and stoichiometric. A learned potential (PET-OMat) chose its cut and starting positions, from which r²SCAN+rVV10 relaxed it, with its middle held.", "The values leave out spin–orbit coupling.", "The remaining notes are on the crystal's structure and ground state.", "The ground state's two gaps alone don't show whether spin–orbit coupling has inverted the bands.", "r²SCAN+rVV10 puts Cu's and Ag's filled d levels too high, so such a compound's gap is typically 0.6 to 1.1 eV too narrow, and can close.", "With spin–orbit coupling a gap in r²SCAN+rVV10 is usually too narrow, unless the bands are inverted, so it needn't be nearer the real one than the gap without."], "caution": "Some of these results are doubtful; see the notes after them.", "structure": {"cell": {"a": 13.237, "b": 7.665, "c": 7.277}, "sites": [["Ag", "8b", 0.1619, 0.1603, 0], ["Ge", "4a", 0, 0.3379, 0.4751], ["Te", "4a", 0, 0.3388, 0.8473], ["Te", "8b", 0.1621, 0.1807, 0.3775]], "relaxed_in": "r²SCAN+rVV10", "starting_structure": "a calculated one from the Alexandria database", "slab": {"atoms": 72, "thickness_A": 21.8, "surface_cell": {"a": 7.65, "b": 13.27, "gamma": 90.1}}}, "values": {"mean_surface_energy_J_per_m2": null, "ionisation_energy_eV": null, "electron_affinity_eV": null}, "ground_state": {"method": "r²SCAN+rVV10", "program": "dft", "energy_above_hull_meV_per_atom": 19, "magnetic_order": "none"}, "notes_on_the_results": {"notes": ["More than 3.5 Å below the face, neighbouring atoms move 0.9 Å against each other as the slab relaxes, so it may no longer be a piece of this crystal. So its figures are unreliable, and none is given as a value.", "The remaining notes are on the crystal's structure and ground state.", "Another structure of this formula, one from our own calculations in space group Cc, lies 6 meV per atom below the crystal."], "on_the_method": {"known_error": "None applies, since it gives no value."}}, "run_times": {"this_property": ["The learned potential PET-OMat, first guess at the structure, which DFT may not use (12 atoms): 8 s on 4 vCPUs (AMD EPYC).", "The learned potential PET-OMat, screening and relaxations of candidate slabs, 3 runs (at most 128 atoms): from 91 s (1 face) to 6.7 min (12 faces) on 16 vCPUs (AMD EPYC), summing to 9.8 min.", "r²SCAN+rVV10 relaxation in a fixed cell, 8 runs (cell with vacuum): from 33 s (24 atoms, 12 k-points, 6 steps) to 8.8 min (48 atoms, 15 k-points, 17 steps) on 16 vCPUs (AMD EPYC), summing to 22 min.", "r²SCAN+rVV10 single point, 15 runs: from 14 s (24 atoms, 9 k-points, cell with vacuum) to 6.9 min (72 atoms, 40 k-points, cell with vacuum) on 16 vCPUs (AMD EPYC), summing to 25 min.", "r²SCAN+rVV10 single point, 4 runs: from 32 s (24 atoms, 9 k-points, cell with vacuum) to 51 s (12 atoms, 96 k-points) on 4 vCPUs (AMD EPYC), summing to 2.5 min.", "r²SCAN+rVV10 single point with band energies, 2 runs (36 atoms, 16 k-points, bands at 16 k-points, cell with vacuum): 58 to 70 s each on 16 vCPUs (AMD EPYC).", "r²SCAN+rVV10 single point with band energies, 2 runs (12 atoms, bands at 1 k-point): 19 s (48 k-points) and 21 s (64 k-points) on 4 vCPUs (AMD EPYC).", "HSE06 single point with band energies (12 atoms, 48 k-points, bands at 4 k-points): 86 s on 16 vCPUs (AMD EPYC).", "HSE06 single point (12 atoms, 48 k-points): 3.3 min on 16 vCPUs (AMD EPYC).", "HSE06 single point, 2 runs (24 atoms, 9 k-points, cell with vacuum): 83 s to 1.7 min each on 16 vCPUs (AMD EPYC).", "Together these used 18 vCPU-hours.", "These runs were for 5 cuts of its faces together."]}}